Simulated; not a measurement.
{"formula": "Cr3Ir5", "space_group": "Amm2", "property": "Bader charges", "method": {"name": "r²SCAN, with Bader's analysis of the density", "program": "our DFT code", "known_error": "In our tests on over 100 crystals, our DFT code's and VASP's mean charges of an element differed by 0.01 e in the median, and by about 0.3 e at most, in perchlorates, where our DFT code's match a calculation with all the electrons."}, "notes": ["Sites are numbered by element in the order of the structure's list, and are given only where an element's atoms differ by 0.05 e or more.", "A Bader charge is not an oxidation state: in a salt it's usually smaller, and in an alloy it also counts how the atoms share the space.", "Our own script averages the atoms' charges, and gives any maximum of the density on a bond between two like atoms of a non-metal or metalloid to those atoms.", "Electrons between the atoms, as in an electride, count as an atom's unless the density has a maximum there.", "The values leave out spin–orbit coupling.", "The remaining notes are on the crystal's structure and ground state.", "r²SCAN puts the magnetic metals Cr, Fe and Co too low in energy beside many of their compounds, so one that has been made can seem unstable, most of all where that element is among its competing phases.", "r²SCAN can give a metal moments that are too large, or that the real one lacks, and can choose the wrong order.", "r²SCAN's large moments on Cr made several metals' volumes over 5% too large in our tests."], "caution": "The crystal's structure or ground state is in some doubt; see the notes after the results.", "values": {"mean_charges_e": {"Cr": 1.0, "Ir": -0.6}, "charges_of_unlike_sites_e": {"Cr1": 0.94, "Cr2": 1.02, "Cr3": 1.03, "Ir1": -0.37, "Ir2": -0.64, "Ir3": -0.67}, "mean_basin_volumes_Å3": {"Cr": 9.3, "Ir": 16.3}}, "structure": {"cell": {"a": 4.331, "b": 5.42, "c": 9.319}, "sites": [["Cr", "2a", 0, 0, -0.004], ["Cr", "2a", 0, 0, 0.5], ["Cr", "2b", 0.5, 0, 0.169], ["Ir", "2b", 0.5, 0, 0.6653], ["Ir", "4d", 0, 0.2498, 0.2462], ["Ir", "4e", 0.5, 0.2518, 0.9174]], "relaxed_in": "r²SCAN", "starting_structure": "a calculated one, made by putting other elements into a structure from the Materials Project or the Crystallography Open Database and relaxing it with the learned potential PET-OMat"}, "ground_state": {"method": "r²SCAN", "program": "our DFT code", "energy_above_hull_meV_per_atom": 7, "magnetic_order": "ferrimagnetic"}, "notes_on_the_results": {"notes": ["The remaining notes are on the crystal's structure and ground state.", "Another structure of this formula, one from Alexandria in space group Cmmm, lies 7 meV per atom below the crystal."]}, "run_times": {"this_property": ["Our DFT code, r²SCAN single point with Bader charges (8 atoms, 864 k-points, spin-polarised): 52 s on 16 vCPUs (AMD EPYC)."]}}